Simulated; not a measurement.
{"fragment": "Al(acac)(CH3)2", "formula": "AlC7H13O2", "abbreviations": {"acac": "acetylacetonate, C5H7O2"}, "face": "Mo(321)", "about": "Part of a network of reactions for the thermal atomic layer deposition of Mo on itself. The slab was cut from the crystal at rev-vdW-DF2's lattice (a = 3.149 Å), and is 8.2 Å thick, with its lowest 45% of atoms held. It has narrow (110) terraces, between close-packed steps. In rev-vdW-DF2's tests of this slab with Cl, CO and an adatom, a finer k-mesh than the energies' moved an energy of adsorption by up to 0.02 eV (0.9%), a wider cell (where the site was the same) by 0.010 eV (0.5%), and more held layers by 0.007 eV (0.4%), where the percentages are of those energies' mean size.", "method": "Plane-wave PAW DFT. rev-vdW-DF2 made the structures and vibrations, from starts that learned potentials proposed, and r²SCAN+rVV10, optB88-vdW and RPBE are single points on those structures. optB88-vdW is close kin to rev-vdW-DF2, so their agreement shows little, and RPBE has no dispersion, so it binds large fragments too weakly. A star marks what is adsorbed. Each fragment is alone in its cell on a clean face, where a film that grows is crowded and rough. Energies are electronic, with no zero-point energy unless they say so. The slab is Mo99, with its lowest 45 atoms held, in a cell of 1.67 nm² by 27.5 Å, with a dipole correction. Its k-mesh is 2×2 shifted for structures and 2×2 shifted for energies, which are extrapolated from a Gaussian smearing of 0.2 eV. Each energy had a search for lower electronic states. rev-vdW-DF2's also tested for a magnet, and the other methods have spin only where it found one. Free molecules and solids were relaxed in rev-vdW-DF2 too, in cells and meshes of their own, and each method has one cutoff for them and the slab. Atoms count as bonded within 1.22 times the sum of their covalent radii plus 0.1 Å, and hollows of different stacking aren't told apart. Wavenumbers are with the slab held still, so by the reduced mass the stretch of a bond to one of its atoms is too low, by up to about half where that atom is much the lighter.", "search": "The learned potential PET-MAD relaxed 112 starts, which were made by docking it at random sites. It then tried 96 changes to the lowest. Another learned potential relaxed 144 more starts. DFT relaxed 6 of the proposed structures. Its state came from none of those searches' starts, but from a second search or a saddle's descent.", "known_errors": ["Against 9 binding energies of H, O and small molecules on Ru, Rh and Ir, derived from measurements, the mean absolute error was 0.33 eV (29% of the mean size) in rev-vdW-DF2, 0.49 (43%) in r²SCAN+rVV10, 0.33 (29%) in optB88-vdW and 0.29 (25%) in RPBE. In rev-vdW-DF2, all of them were too strong. RPBE's error is mostly that of NH₃ and two alkanes, which it binds too weakly or not at all. In rev-vdW-DF2, 7 differences between them of over 0.2 eV (0.61 on average) were 25% off, and 100% had the right sign. So rev-vdW-DF2 missed our pass mark (0.2 eV and 25%, with differences under 50% off and 85% right in sign). Trends between faces are barely tested. No measured case had a halogen, a precursor or a large ligand, or was on Mo or a compound.", "In all 26 whole reactions that were checked against tabulated enthalpies (of metal halides, carbonyls and RuO₄), all four methods put the way from the gaseous precursor to the film too far uphill, by a mean 1.6 to 1.9 eV a molecule (47% to 57% of the mean size). Their spread doesn't show this error, and how it's shared among the steps is unknown.", "A random 75 early fragments were searched again, about three times as hard and from another seed. In rev-vdW-DF2 that found a state over 0.1 eV lower (3% of a mean formation energy) in 6 of them, by at most 0.8 eV. The larger ones among them had had about 50 to 65 starts on PET-MAD, where later ones have 112."], "first_starts_that_became_something_else_on_PET-MAD": {"Al(acac)(CH3)* + CH3*": 32, "Al(acac)* + 2 CH3*": 2, "AlH(CH3C(O)CC(CH3)O)(CH3)* + CH3*": 2, "Al(CH3C(O)CC(CH3)O)(CH3)* + CH3* + H*": 1, "others": 1}, "adsorption_energy_eV": {"reaction": "Al(acac)(CH3)2(g) → Al(acac)(CH3)2*", "rev-vdW-DF2": -3.59, "r²SCAN+rVV10": -4.12, "optB88-vdW": -3.46, "RPBE": -1.46, "range": "2.66 eV, 84% of their mean size (0.66 eV without RPBE)", "signs": "agree"}, "formation_energy_eV": {"reaction": "Al(solid) + 7 CH4(g) + 2 H2O(g) → Al(acac)(CH3)2* + 9.5 H2(g)", "rev-vdW-DF2": 1.08, "r²SCAN+rVV10": 1.25, "optB88-vdW": 0.84, "RPBE": 4.34, "range": "3.50 eV, 186% of their mean size (0.41 eV without RPBE)", "signs": "agree"}, "desorption": {"about": "Whole, by detailed balance with an ideal gas, assuming that every collision sticks with no barrier, on 15 sites a nm². It may react sooner. The adsorbate's atoms vibrate harmonically on a rigid slab, with imaginary modes and those under 50 cm⁻¹ raised to that, which understates the entropy of what is loosely bound.", "°C": [200, 300, 400], "rev-vdW-DF2_zero_point_change_on_adsorbing_eV": -0.05, "free_energy_of_adsorption_at_10_Pa_eV": {"rev-vdW-DF2": [-2.04, -1.71, -1.39], "r²SCAN+rVV10": [-2.58, -2.24, -1.92], "optB88-vdW": [-1.92, -1.59, -1.26], "RPBE": [0.09, 0.42, 0.74]}, "log10_rate_constant_per_s": {"rev-vdW-DF2": [-18.0, -11.3, -6.7], "r²SCAN+rVV10": [-23.6, -16.0, -10.6], "optB88-vdW": [-16.6, -10.2, -5.7], "RPBE": [4.8, 7.5, 9.3], "range": [28.4, 23.5, 19.9], "range_without_RPBE": [7.0, 5.8, 4.9]}}, "in_rev-vdW-DF2": {"bonded": "Al to 3 Mo; C to 1 Mo (×3); O to 2 Mo; C to 2 Mo; O to 1 Mo", "bonds_to_the_slab_Å": {"Al1–Mo(s)": [2.78, 2.79, 2.82], "C6–Mo(s)": [2.29], "C14–Mo(s)": [2.35], "O15–Mo(s)": [2.12, 2.21], "C16–Mo(s)": [2.4], "C18–Mo(s)": [2.4, 2.52], "O23–Mo(s)": [2.07]}, "own_bonds_Å": {"Al1–C2": 1.98, "Al1–C6": 2.2, "C10–C14": 1.49, "C14–O15": 1.37, "C14–C16": 1.4, "C16–C18": 1.46, "C18–C19": 1.51, "Al1–O23": 2.01, "C18–O23": 1.41}, "bader_charge_e": -1.06, "bader_charges_e": {"Al1": 1.79, "C2": -0.7, "C6": -0.67, "C10": 0.03, "C14": 0.44, "O15": -1.12, "C16": -0.11, "C18": 0.27, "C19": 0.03, "O23": -1.22}, "work_function_eV": {"clean": 4.46, "with_it": 4.04}, "d_band_centre_of_the_bonded_atoms_when_clean_eV": -0.16, "largest_move_of_a_slab_atom_Å": 0.15, "wavenumbers_cm-1": "66 88 89 113 124 143 148 153 162 169 182 197 216 234 237 249 303 314 325 344 383 407 413 484 500 550 573 587 602 613 642 666 788 833 878 944 982 998 1006 1073 1165 1177 1191 1237 1272 1333 1342 1356 1383 1387 1392 1398 1410 1419 1422 1486 2750 2893 2894 2904 2942 2950 2953 2978 2990 3000 3029 3042 3068", "poses_and_their_eV_above_it_on_the_structures_mesh": [["Al to 3 Mo; C to 1 Mo (×3); O to 2 Mo; C to 2 Mo; O to 1 Mo", 0.0], ["Al to 4 Mo; C to 1 Mo (×4); O to 1 Mo; O to 2 Mo", 0.3], ["Al to 3 Mo; C to 1 Mo (×3); O to 1 Mo (×2); C to 2 Mo (×2)", 0.4], ["Al to 1 Mo; C to 1 Mo (×3); H to 1 Mo; C to 2 Mo (×2); O to 1 Mo (×2)", 0.54], ["Al to 1 Mo; C to 1 Mo; O to 2 Mo (×2); C to 2 Mo (×2)", 0.73]], "structure_Å": "Al1 0.00 0.00 1.36; C2 -0.70 1.30 2.68; H3 -0.54 0.93 3.71; H4 -1.77 1.50 2.54; H5 -0.17 2.27 2.58; C6 1.92 -0.51 2.31; H7 2.45 0.41 2.59; H8 2.65 -1.36 2.29; H9 1.26 -0.80 3.15; C10 -2.61 -6.23 2.79; H11 -1.56 -6.52 2.96; H12 -3.16 -6.32 3.74; H13 -3.06 -6.94 2.08; C14 -2.70 -4.83 2.28; O15 -3.90 -4.40 1.78; C16 -1.69 -3.87 2.41; H17 -0.71 -4.21 2.74; C18 -1.82 -2.48 1.98; C19 -2.96 -1.60 2.42; H20 -3.92 -2.14 2.39; H21 -2.78 -1.27 3.46; H22 -3.04 -0.72 1.77; O23 -0.58 -1.81 2.00; Mo(s) -0.32 -0.33 -1.42; Mo(s) -0.18 -2.46 0.08; Mo(s) 2.27 -1.03 0.11; Mo(s) -2.49 -3.88 0.15; Mo(s) -4.93 -5.19 0.10"}, "doubts": ["Some of these results are doubtful; see the notes after them."], "notes_on_the_results": {"doubts": ["In DFT 1 of its 6 starts didn't stay whole, and the lowest of those became Al(acac)(CH3)* + CH3*, so this minimum may be a high and short-lived one, whose energy is no guide to how strongly the face binds it."]}, "run_times": ["a search for a fragment's poses with the learned potential PET-MAD (122 atoms): 1,192 s on 16 vCPUs (Intel Xeon).", "relaxations with a learned potential, and not DFT (122 atoms): 43 s on one shared H100.", "rev-vdW-DF2 relaxation of a slab, 7 runs (99 to 122 atoms): 82 to 898 s each on 16 vCPUs (AMD EPYC, Intel Xeon).", "rev-vdW-DF2 single point on a slab, with a search for lower electronic states, 3 runs (99 to 122 atoms): 55 to 1,056 s each on 16 vCPUs (AMD EPYC).", "r²SCAN+rVV10 single point on a slab, with a search for lower electronic states, 2 runs (99 to 122 atoms): 239 to 386 s each on 16 vCPUs (AMD EPYC).", "optB88-vdW single point on a slab, with a search for lower electronic states, 2 runs (99 to 122 atoms): 94 to 105 s each on 16 vCPUs (AMD EPYC).", "RPBE single point on a slab, with a search for lower electronic states, 2 runs (99 to 122 atoms): 40 to 93 s each on 16 vCPUs (AMD EPYC).", "rev-vdW-DF2 force constants of an adsorbate by finite differences in the DFT code, 4 runs (122 atoms): 1,624 to 7,043 s each on 16 vCPUs (AMD EPYC, Intel Xeon)."]}